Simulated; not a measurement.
{"formula": "LaSF", "space_group": "P-6m2", "property": "band gap", "method": {"name": "HSE06, without phonons or spin–orbit coupling, but for the values that name the coupling", "program": "dft", "known_error": "In our tests on 150 semiconductors to which it gave 1 to 4 eV, HSE06 missed the measured gap by 0.3 eV on average, and was up to about 1 eV too narrow in ionic ones."}, "notes": ["In our tests on 16 gaps under 4 eV, HSE06 with the coupling was 0.2 eV narrower than measured on average, and it can be 1 eV narrower in an ionic crystal."], "caution": "The crystal's structure or ground state is in some doubt; see the notes after the results.", "values": {"band_gap_eV": 2.56, "gap_type": "direct", "valence_top_at": "Γ", "conduction_bottom_at": "Γ", "least_direct_gap_eV": 2.56, "band_gap_with_spin_orbit_eV": 2.51}, "measured": ["Measured on LaSF (P4/nmm): band gap 2.71 eV (powder, diffuse reflectance).", "Measured on LaSF (tetragonal, PbFCl type, P4/nmm): optical gap 3.0 eV (diffuse reflectance).", "Measured on LaSF (P4/nmm): optical gap 2.8 eV (at an unstated temperature)."], "structure": {"cell": {"a": 4.138, "c": 4.03}, "sites": [["La", "1a", 0, 0, 0], ["S", "1d", "1/3", "2/3", 0.5], ["F", "1e", "2/3", "1/3", 0]], "relaxed_in": "r²SCAN", "starting_structure": "a calculated one from the Alexandria database"}, "ground_state": {"method": "r²SCAN", "program": "dft", "energy_above_hull_meV_per_atom": 70, "band_gap_eV": 2.02, "magnetic_order": "none"}, "notes_on_the_results": {"notes": ["The gap with spin–orbit coupling is HSE06's, less the 0.05 eV that the coupling takes from the gap in r²SCAN on this structure.", "The remaining notes are on the crystal's structure and ground state.", "The crystal lies 70 meV per atom above another structure of this formula, a measured one (COD 1521890) in space group P4/nmm."]}, "run_times": {"this_property": ["HSE06 single point (3 atoms, 6×6×6 k-mesh): 6 s on 16 vCPUs (AMD EPYC).", "r²SCAN+SOC single point with band energies (3 atoms, 6×6×6 k-mesh, with a search for the band edges over many further k-points): 16 s on 4 vCPUs (Intel Xeon).", "Together these used 2.7 vCPU-minutes.", "Of these, the runs added for a study of the band edges with spin–orbit coupling (methods run: r²SCAN+SOC) used 64 vCPU-seconds.", "A calculation may also rest on runs that weren't added for it."]}}